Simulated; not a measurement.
{"reaction": "[Ti(C₂O₄)₂(H₂O)₃] ⇌ [Ti(C₂O₄)₂(OH)(H₂O)]⁻ + H₂O + H⁺", "what": "Loss of a proton from Ti(IV) with 2 × oxalate, at a net charge of 0", "ligand": {"name": "oxalate", "as_a_neutral_molecule": "C₂H₂O₄", "SMILES_without_its_movable_protons,_and_with_its_donors_numbered": "[O-:1]C(=[O:2])C([O-:3])=[O:4]"}, "about": "An equilibrium in water at 25 °C and infinite dilution, of the sort that decides what wet etches, cleans and polishes dissolve and keep in solution. A complex here has one central atom, and is given in its lowest form found, with whatever number of bound waters that has. Ions and ligands are crossed to fill series, so many of these species would really precipitate, polymerise or react further, or form too slowly to be seen, and none of that is considered.", "series": ["Loss of a proton from M(IV) with 2 × oxalate, at a net charge of 0", "Loss of a proton from Ti(IV) with 2 × L, at a net charge of 0", "Loss of a proton from Ti(IV) with n × oxalate, at a net charge of 0", "Loss of a proton from Ti(IV) with 2 × oxalate, at a net charge of q"], "method": {"solvent": "There are two models of the water, both inside a continuum. The fuller one gives each solute 12 explicit outer waters, beyond any that are bound to its centre. The other has no outer waters. The continuum has no hydrogen bonds, and hydrates small or highly charged ions too weakly, so without outer waters a reaction that neutralises charge is often too favourable by many powers of ten.", "structures": "The learned potential OrbMol-v2, with a cheap continuum and corrections from DFT, searched the number of bound waters, the donors, the protons' places, the shape and the conformation. The lowest forms were then relaxed in B3LYP-D4 by PySCF, in C-PCM water with SMD's radii, with def2-SVP on H to F, def2-TZVP on heavier atoms (less the main groups' f functions), and diffuse functions on N, chalcogens and halogens. They were ranked by their free energy in ωB97M-V, the main method, less 8 kJ/mol for each bound water, which is our estimate of its gain from outer waters. The lowest was given outer waters, as were any close second and any likely form with one or two more bound waters, which may last only among outer ones. The lowest of those was then taken, by that method and the potential's vibrations, or by DFT's own where those were in doubt. It's used in every method. The model with no outer waters uses the form from which that cluster was begun, which needn't be its own lowest. Except under its clusters, a species is described below as it is with no outer waters.", "outer_waters": "The learned potential searched about 250 arrangements of the outer waters on that form, and B3LYP-D4 relaxed the whole of the likeliest cluster in which the solute keeps its protons and ligands. Its vibrations are from one-sided differences of DFT's forces, less the potential's estimate of their anharmonic error. A solute X has the chemical potential of X(H₂O)₁₂, less that of (H₂O)₁₂ at a twelfth of the liquid's concentration. One minimum so stands for the liquid's many arrangements. Bound waters may come off as it relaxes, which leaves more than 12 outer ones, and those further ones are subtracted at water's own chemical potential. The solute's conformation isn't searched again among the waters, so it may keep an inner hydrogen bond that they would really open. A free ligand, or an ion with only water's ligands, usually has the mean of two or three independent searches. Any CCSD(T) value with outer waters is ωB97M-V's, plus what CCSD(T) changes in the reaction without them, in which each proton is for this counted as H₃O⁺ less H₂O. There is none if a species has another form among the waters.", "free_energies": "All methods share the terms for nuclear motion: a rigid rotor with B3LYP-D4's unscaled harmonic vibrations, from differences of its forces, with Grimme's free-rotor entropy for modes under about 100 cm⁻¹. Small imaginary wavenumbers, which waters' nearly free turns often give, count as real. The terms include the spin's multiplicity and the symmetry number, which for a complex and its clusters is that of its donors on the nearest ideal polyhedron, halved if it's chiral and its ligand isn't. A linear complex has the whole molecule's, if that is larger. Other forms, conformers and orbital degeneracy aren't counted. Solutes are at 1 mol/L, and water is the pure liquid.", "stand_ins": "So it searched again, with a closed-shell element standing in for the centre, for the outer waters of [Ti(C₂O₄)₂(H₂O)₃], and for the forms and outer waters of [Ti(C₂O₄)₂(OH)(H₂O)]⁻. DFT relaxed both results with the real element, and the second was taken if it was clearly lower or a new form.", "energies": "Final energies are single points by PySCF, in the def2-TZVPD basis with density fitting, in SMD's continuum of water at 25 °C, with SMD18's radii for Br and I and at least 2 Å for each metal. Elements past Kr have def2's scalar-relativistic core potentials, and there is no other relativity, no spin–orbit coupling and no counterpoise correction. The second continuum is C-PCM, with 1.2 times the van der Waals radii (1.32 Å for H, and at least 2.4 Å for metals) and no surface tensions. The values in a vacuum are on the same structures. There most ions with two or more negative charges don't bind their last electrons, which only the basis holds in. CCSD(T) is a composite estimate of its basis limit in a vacuum, with ωB97M-V's solvation energy added: Hartree–Fock in quadruple zeta, MP2's correlation extrapolated from triple and quadruple zeta (both by PySCF), and Psi4's DLPNO-CCSD(T) less its local MP2 in triple zeta, with its normal cut-offs, but for a tight one on pairs and looser ones on triples. The bases are jun-cc-pV(n+d)Z for H, B to F and Al to Cl, cc-pwCVnZ for the d block, and aug-cc-pwCVnZ less its highest diffuse shell for the heavier p block, with core potentials from Cu on. The d block's outer cores and the heavier p block's d shells are correlated, and other cores are frozen. On 14 small reactions of ours, the local approximation was 0.014 eV (0.6% of their mean size) from canonical CCSD(T) on average, and at most 0.04 eV (3%), and bound every complex a little too weakly. The local approximation can err more for a metal's oxo ions than for other species. On seven such reactions it was within 0.04 eV of canonical CCSD(T) for four, and off by 1.0, 2.2 and 2.3 powers of ten for the rest, the last being for HMnO₄'s pKa with no outer waters, which it puts at −2.0 against the canonical −4.3 (about 50% off).", "water": "With outer waters, a water molecule's chemical potential is the step from (H₂O)₁₂ to (H₂O)₁₃, by the means of about 16 searches of each. Without them, it's that of one molecule in the continuum, at 55.34 mol/L.", "protons": "With outer waters, the proton's chemical potential is calculated, as the step from (H₂O)₁₂ to H⁺(H₂O)₁₂. Without them it isn't calculated: its hydration free energy is −1112.5 kJ/mol, which Tissandier and colleagues derived from measurements (as given by Kelly, Cramer and Truhlar, J. Phys. Chem. B 111, 408).", "properties": "Charges, spins and Wiberg's bond orders are of ωB97M-V's orbitals in SMD, in intrinsic atomic orbitals that are built on the free atoms' Hartree–Fock orbitals. The frontier levels are that calculation's too, where the lowest empty one is often a diffuse state, and the dipole is about the centre of mass.", "tests": "Of 464 species that were searched again with twice the starts, 13 came out over 14 kJ/mol lower with outer waters, which is 2.5 powers of ten in a constant, and 13 as much higher. The largest fall was 25 kJ/mol. Of 925 searches of outer waters on ions that had several, 1 ended over 25 kJ/mol above their middle one, or the lower of two. Such a stray is left out, but wouldn't be noticed in a complex with a ligand, which nearly always has only one. In 189 reactions with no outer waters, ωB97M-V/def2-QZVPPD was 2.9 kJ/mol from the main method on average (4.2% of their free energies' mean size). In 189 reactions with no outer waters, ωB97M-V by Psi4 was 0.9 kJ/mol from the main method on average (1.3% of their free energies' mean size).", "runs": "The runs below include those on rival forms, whose warnings needn't apply to the forms that are used."}, "results": [{"model": "with 12 outer waters", "equation": "[Ti(C₂O₄)₂(H₂O)₃] ⇌ [Ti(C₂O₄)₂(OH)(H₂O)]⁻ + H₂O + H⁺", "known_error": "Against 183 pKa values of complexes and oxoacids that were measured, or follow from measured constants, ωB97M-V's values with 12 outer waters were 1.6 powers of ten off on average (26% of their mean size), with a mean error of −0.3. The other methods' average misses were: PBE0-D3(BJ) 2.2, r²SCAN-D4 2.6, CCSD(T) 2.1 (on 81). Between like-charged cases that differ only in the ion or the ligand, the 1548 changes were off by 55% of their measured mean size, and 90% of the 1221 of a power of ten or more had the right sign. Within one oxidation state, the 563 changes were off by 80% of their measured mean size, and 85% of the 362 of a power of ten or more had the right sign. The check of ωB97M-V, whose marks were 2 powers of ten, 50% and 85%, was missed. For the 50 with this case's charges, the mean error was −1.0, with a standard deviation of 2.2. For the 3 with this ion, the mean error was −1.4. Too few have this ligand to give an error for those.", "scatter": "Independent searches of one solute's outer waters scatter by about 6 kJ/mol, which here is a standard deviation of about 1.4 in the value.", "pKa": {"ωB97M-V": -4.6, "PBE0-D3(BJ)": -6.2, "r²SCAN-D4": -3.9, "CCSD(T)": -2.7}, "agreement": "The 4 methods agree in sign, and span 3.5, or 76% of ωB97M-V's value. They share the structures and the model of the water, whose errors aren't in that spread."}, {"model": "with no outer waters", "equation": "[Ti(C₂O₄)₂(H₂O)₃] ⇌ [Ti(C₂O₄)₂(OH)(H₂O)]⁻ + H₂O + H⁺", "known_error": "Against 184 pKa values of complexes and oxoacids that were measured, or follow from measured constants, ωB97M-V's values with no outer waters were 3.7 powers of ten off on average (61% of their mean size), with a mean error of −1.6. The other methods' average misses were: PBE0-D3(BJ) 3.7, r²SCAN-D4 3.6, LC-ωPBE-D3(BJ) 3.8, CCSD(T) 4.3 (on 98). Between like-charged cases that differ only in the ion or the ligand, the 1583 changes were off by 91% of their measured mean size, and 87% of the 1256 of a power of ten or more had the right sign. Within one oxidation state, the 564 changes were off by 118% of their measured mean size, and 85% of the 363 of a power of ten or more had the right sign. The check of ωB97M-V, whose marks were 2 powers of ten, 50% and 85%, was missed. For the 51 with this case's charges, the mean error was −1.4, with a standard deviation of 3.9. For the 3 with this ion, the mean error was −6.1. Too few have this ligand to give an error for those.", "pKa": {"ωB97M-V": -11.7, "PBE0-D3(BJ)": -9.7, "r²SCAN-D4": -9.1, "LC-ωPBE-D3(BJ)": -10.3, "CCSD(T)": -8.2}, "agreement": "The 5 methods agree in sign, and span 3.5, or 30% of ωB97M-V's value. They share the structures and the model of the water, whose errors aren't in that spread.", "in_another_continuum": {"ωB97M-V in C-PCM": -14.1}}], "free_energy's_parts_kJ_per_mol": {"ωB97M-V energy in a vacuum": 1195.0, "ωB97M-V SMD solvation": -58.9, "the protons' cited hydration": -1112.5, "B3LYP-D4 nuclear motion, with spin and symmetry": -90.5, "total with no outer waters": -67.0, "ωB97M-V change to the model with outer waters": 41.0, "total with 12 outer waters": -26.0}, "species": [{"species": "[Ti(C₂O₄)₂(H₂O)₃]", "spin": "singlet", "coordination_number": 7, "shape": "pentagonal bipyramidal", "opposite_each_other": ["H₂O and carboxyl O of C₂O₄"], "bonds_to_the_centre": [{"donor": "carboxyl O of C₂O₄", "B3LYP-D4_lengths_Å": [1.907, 1.985, 1.987, 2.045], "ωB97M-V_bond_orders": [0.74, 0.61, 0.6, 0.51]}, {"donor": "H₂O", "B3LYP-D4_lengths_Å": [2.087, 2.109, 2.153], "ωB97M-V_bond_orders": [0.38, 0.4, 0.36]}], "ωB97M-V_charges_e": {"Ti": 1.58, "C₂O₄, on average": -1.14, "H₂O, on average": 0.23}, "most_positive_proton": {"on": "O", "ωB97M-V_charge_e": 0.455, "B3LYP-D4_bond_length_Å": 0.973}, "ωB97M-V_levels_eV": {"highest filled": -10.418, "lowest empty": -1.203}, "ωB97M-V_dipole_D": 20.59, "ωB97M-V_SMD_solvation_energy_kJ_per_mol": -273.7, "CCSD_T1_diagnostic": 0.0242, "B3LYP-D4_zero_point_energy_kJ_per_mol": 340.7, "symmetry_number": 1, "searched": {"relaxations by the learned potential": 308, "constitutions ranked by DFT": 32, "forms that DFT began to relax": 9}, "other_forms": [{"form": "[Ti(C₂O₄)₂(H₂O)₂]", "spin": "singlet", "shape": "octahedral", "donors": {"carboxyl O of C₂O₄": 4, "H₂O": 2}, "free_energy_above_it_with_no_outer_waters_kJ_per_mol": {"ωB97M-V": -9.2, "PBE0-D3(BJ)": -15.2, "r²SCAN-D4": -7.4, "LC-ωPBE-D3(BJ)": -14.1}}, {"form": "[TiO(C₂HO₄)₂(H₂O)₂]", "spin": "singlet", "shape": "pentagonal bipyramidal", "donors": {"carboxyl O of C₂HO₄": 4, "H₂O": 2, "O": 1}, "the_ligands'_movable_protons_are_on": {"carboxyl O": 2}, "free_energy_above_it_with_no_outer_waters_kJ_per_mol": {"ωB97M-V": 3.6, "PBE0-D3(BJ)": 15.0, "r²SCAN-D4": 23.0, "LC-ωPBE-D3(BJ)": -1.2}}], "B3LYP-D4_harmonic_wavenumbers_cm⁻¹": "24 41 55 66 80 126 143 176 188 204 215 220 238 256 260 297 310 323 328 337 343 359 364 370 418 424 443 467 480 490 553 583 588 612 677 696 706 782 786 842 848 893 920 1213 1240 1346 1373 1542 1543 1584 1731 1735 1759 1779 3716 3718 3723 3798 3810 3812", "B3LYP-D4_atoms_Å": "Ti 0.000 0.000 0.000; O 1.792 0.507 -0.844; C 2.868 0.204 -0.197; O 4.018 0.426 -0.538; C 2.536 -0.515 1.146; O 1.238 -0.664 1.290; O 3.378 -0.882 1.935; O -1.136 -1.603 0.286; C -2.169 -1.566 1.075; O -2.910 -2.498 1.328; C -2.350 -0.150 1.666; O -1.403 0.643 1.252; O -3.261 0.155 2.411; O 0.458 2.015 0.606; O 0.357 -1.351 -1.579; O -1.067 0.949 -1.522; H 0.946 2.574 -0.021; H -0.292 2.529 0.950; H -0.370 -1.923 -1.880; H 0.867 -1.059 -2.354; H -1.398 1.855 -1.388; H -0.796 0.872 -2.452", "forms_compared_with_outer_waters": {"about": "Each is from its own search, and as DFT left it. Their free energies are by ωB97M-V and the learned potential's vibrations, and are unsure by about 10 kJ/mol. ", "forms": [{"form": "[Ti(C₂O₄)₂(H₂O)₃]", "spin": "singlet", "shape": "pentagonal bipyramidal", "donors": {"carboxyl O of C₂O₄": 4, "H₂O": 3}, "free_energy_kJ_per_mol": 0}, {"form": "[Ti(C₂O₄)₂(H₂O)₂]", "spin": "singlet", "shape": "octahedral", "donors": {"carboxyl O of C₂O₄": 4, "H₂O": 2}, "free_energy_kJ_per_mol": 21}]}, "its_clusters_with_outer_waters": [{"hydrogen_bonds_given_to_the_outer_waters": 5, "hydrogen_bonds_taken_from_them": 5, "ωB97M-V_charge_on_them_e": 0.32, "B3LYP-D4_bonds_to_the_centre_Å": {"carboxyl O of C₂O₄": [1.941, 2.013, 2.02, 2.106], "H₂O": [2.025, 2.026, 2.115]}, "ωB97M-V_chemical_potential_less_that_with_no_outer_waters_kJ_per_mol": -50.1}], "the_first_cluster's_B3LYP-D4_atoms_Å": "Ti 0.000 0.000 0.000; O 1.865 0.486 -0.850; C 2.911 0.119 -0.203; O 4.073 0.195 -0.590; C 2.556 -0.473 1.193; O 1.265 -0.538 1.370; O 3.403 -0.824 1.991; O -1.154 -1.597 0.444; C -2.192 -1.491 1.199; O -2.961 -2.399 1.490; C -2.363 -0.044 1.698; O -1.410 0.706 1.251; O -3.289 0.318 2.409; O 0.413 2.025 0.454; O 0.475 -1.491 -1.285; O -0.965 0.775 -1.605; H 1.103 2.426 -0.097; H -0.362 2.679 0.483; H -0.143 -2.259 -1.503; H 1.046 -1.331 -2.093; H -0.943 1.765 -1.798; H -0.845 0.344 -2.515; O 1.352 -4.042 -3.556; H 1.134 -4.514 -4.373; H 0.503 -3.980 -3.059; O -2.260 -4.694 0.008; H -3.066 -5.189 -0.203; H -2.559 -3.936 0.560; O -3.977 2.659 0.633; H -3.889 2.173 1.472; H -3.975 1.940 -0.044; O -0.656 -0.205 -3.994; H 0.265 -0.575 -4.007; H -0.684 0.493 -4.666; O 1.739 -1.331 -3.586; H 1.781 -2.308 -3.719; H 2.657 -0.961 -3.570; O 1.871 2.495 -2.820; H 1.932 1.730 -2.207; H 1.990 2.115 -3.703; O -0.960 -3.516 -2.099; H -1.453 -3.982 -1.379; H -1.639 -3.103 -2.689; O -3.783 0.537 -1.139; H -4.217 0.624 -2.000; H -2.825 0.553 -1.337; O -1.488 3.798 0.274; H -1.358 3.832 -0.695; H -2.388 3.405 0.403; O -0.692 3.268 -2.359; H -1.161 3.445 -3.188; H 0.257 3.107 -2.606; O 4.199 -0.168 -3.371; H 4.214 0.063 -2.415; H 4.216 0.684 -3.832; O -2.626 -2.123 -3.754; H -1.960 -1.426 -3.956; H -2.806 -2.556 -4.602"}, {"species": "[Ti(C₂O₄)₂(OH)(H₂O)]⁻", "spin": "singlet", "coordination_number": 6, "shape": "distorted octahedral", "opposite_each_other": ["H₂O and carboxyl O of C₂O₄", "OH and carboxyl O of C₂O₄", "carboxyl O of C₂O₄ and carboxyl O of C₂O₄"], "bonds_to_the_centre": [{"donor": "carboxyl O of C₂O₄", "B3LYP-D4_lengths_Å": [1.954, 1.987, 1.987, 2.019], "ωB97M-V_bond_orders": [0.62, 0.54, 0.55, 0.49]}, {"donor": "OH", "B3LYP-D4_lengths_Å": [1.791], "ωB97M-V_bond_orders": [1.13]}, {"donor": "H₂O", "B3LYP-D4_lengths_Å": [2.105], "ωB97M-V_bond_orders": [0.36]}], "ωB97M-V_charges_e": {"Ti": 1.52, "C₂O₄, on average": -1.24, "OH": -0.26, "H₂O": 0.22}, "most_positive_proton": {"on": "O", "ωB97M-V_charge_e": 0.45, "B3LYP-D4_bond_length_Å": 0.972}, "ωB97M-V_levels_eV": {"highest filled": -10.186, "lowest empty": -0.516}, "ωB97M-V_dipole_D": 15.87, "ωB97M-V_SMD_solvation_energy_kJ_per_mol": -301.8, "CCSD_T1_diagnostic": 0.0231, "B3LYP-D4_zero_point_energy_kJ_per_mol": 238.5, "symmetry_number": 0.5, "searched": {"relaxations by the learned potential": 616, "constitutions ranked by DFT": 64, "forms that DFT began to relax": 18}, "other_forms": [{"form": "[Ti(C₂HO₄)(C₂O₄)(OH)₂]⁻", "spin": "singlet", "shape": "octahedral", "donors": {"carboxyl O of C₂HO₄": 2, "carboxyl O of C₂O₄": 2, "OH": 2}, "the_ligands'_movable_protons_are_on": {"carboxyl O": 1}, "free_energy_above_it_with_no_outer_waters_kJ_per_mol": {"ωB97M-V": 12.4, "PBE0-D3(BJ)": 15.8, "r²SCAN-D4": 15.9, "LC-ωPBE-D3(BJ)": 12.5}}, {"form": "[Ti(C₂O₄)₂(OH)(H₂O)₂]⁻", "spin": "singlet", "shape": "pentagonal bipyramidal", "donors": {"carboxyl O of C₂O₄": 4, "H₂O": 2, "OH": 1}, "free_energy_above_it_with_no_outer_waters_kJ_per_mol": {"ωB97M-V": 21.9, "PBE0-D3(BJ)": 28.4, "r²SCAN-D4": 19.6, "LC-ωPBE-D3(BJ)": 28.0}}], "B3LYP-D4_harmonic_wavenumbers_cm⁻¹": "44 51 54 86 96 121 136 159 194 211 217 253 265 278 311 331 338 343 353 395 416 460 488 490 548 575 586 588 629 716 780 787 847 849 894 911 1238 1258 1348 1378 1577 1717 1729 1736 1759 3729 3788 3811", "B3LYP-D4_atoms_Å": "Ti 0.000 0.000 0.000; O 0.168 1.919 -0.327; C 1.253 2.397 -0.870; O 1.488 3.569 -1.093; C 2.255 1.253 -1.220; O 1.777 0.094 -0.884; O 3.333 1.471 -1.743; O -1.517 0.290 1.250; C -1.296 0.388 2.527; O -2.138 0.585 3.387; C 0.215 0.217 2.864; O 0.920 0.020 1.798; O 0.633 0.276 4.011; O -1.093 -0.494 -1.331; O 0.335 -2.057 0.296; H -1.828 -1.120 -1.422; H 0.281 -2.671 -0.456; H 1.071 -2.349 0.860", "forms_compared_with_outer_waters": {"about": "Each is from its own search, and as DFT left it. Their free energies are by ωB97M-V and the learned potential's vibrations, and are unsure by about 10 kJ/mol. ", "forms": [{"form": "[Ti(C₂O₄)₂(OH)(H₂O)]⁻", "spin": "singlet", "shape": "octahedral", "donors": {"carboxyl O of C₂O₄": 4, "OH": 1, "H₂O": 1}, "free_energy_kJ_per_mol": 0}, {"form": "[Ti(C₂O₄)₂(OH)(H₂O)₂]⁻", "spin": "singlet", "shape": "pentagonal bipyramidal", "donors": {"carboxyl O of C₂O₄": 4, "H₂O": 2, "OH": 1}, "free_energy_kJ_per_mol": 10}, {"form": "[Ti(C₂HO₄)(C₂O₄)(OH)₂]⁻", "spin": "singlet", "shape": "octahedral", "donors": {"carboxyl O of C₂HO₄": 2, "carboxyl O of C₂O₄": 2, "OH": 2}, "the_ligands'_movable_protons_are_on": {"carboxyl O": 1}, "free_energy_kJ_per_mol": 24}]}, "its_clusters_with_outer_waters": [{"hydrogen_bonds_given_to_the_outer_waters": 3, "hydrogen_bonds_taken_from_them": 7, "ωB97M-V_charge_on_them_e": -0.01, "B3LYP-D4_bonds_to_the_centre_Å": {"carboxyl O of C₂O₄": [1.992, 1.995, 2.019, 2.081], "OH": [1.758], "H₂O": [2.005]}, "ωB97M-V_chemical_potential_less_that_with_no_outer_waters_kJ_per_mol": -25.2}], "the_first_cluster's_B3LYP-D4_atoms_Å": "Ti 0.000 0.000 0.000; O -0.039 1.991 0.073; C 0.857 2.678 -0.552; O 0.946 3.897 -0.584; C 1.865 1.763 -1.305; O 1.584 0.510 -1.142; O 2.795 2.210 -1.960; O -1.176 -0.124 1.607; C -0.664 -0.247 2.800; O -1.295 -0.341 3.837; C 0.892 -0.268 2.754; O 1.352 -0.078 1.581; O 1.562 -0.467 3.772; O -1.277 -0.268 -1.178; O 0.543 -1.926 -0.129; H -1.885 -1.031 -1.521; H 0.254 -2.512 -0.892; H 1.464 -2.240 0.171; O -0.147 -3.419 -2.188; H 0.101 -4.354 -2.134; H 0.435 -3.009 -2.892; O 3.524 4.902 -2.423; H 4.317 4.787 -2.968; H 3.225 3.989 -2.229; O 3.387 -1.419 -1.994; H 2.832 -0.660 -1.703; H 4.217 -1.027 -2.305; O -3.920 -0.514 1.300; H -2.963 -0.336 1.442; H -4.319 -0.442 2.180; O 1.401 -2.077 -3.901; H 2.171 -1.870 -3.327; H 0.876 -1.243 -3.928; O 3.957 -1.567 2.716; H 3.193 -1.161 3.182; H 4.320 -2.213 3.340; O -4.092 -2.966 0.112; H -4.047 -2.112 0.614; H -3.642 -3.614 0.676; O -2.628 -2.227 -2.061; H -1.853 -2.826 -2.164; H -3.149 -2.581 -1.295; O -0.180 0.215 -3.817; H -0.927 0.170 -4.433; H -0.583 0.134 -2.929; O 2.936 -2.739 0.424; H 3.341 -2.307 -0.360; H 3.331 -2.308 1.220; O 0.782 -0.934 6.415; H 0.964 -0.758 5.466; H -0.184 -0.919 6.480; O -1.038 5.329 0.819; H -0.340 4.843 0.329; H -0.813 6.264 0.700"}], "run_times": ["a search by a learned potential (OrbMol-v2, with a cheap continuum), with single points and forces by B3LYP-D4 in C-PCM water in PySCF, 2 runs (27 to 28 atoms): 838 to 879 s each on 16 vCPUs (AMD EPYC).", "relaxation of the likeliest forms by B3LYP-D4 in C-PCM water, in PySCF (25 atoms): 873 s on 16 vCPUs (AMD EPYC).", "a search by a learned potential (OrbMol-v2, with a cheap continuum), with single points by B3LYP-D4 in C-PCM water in PySCF (3 atoms): 18 s on 8 vCPUs (AMD EPYC).", "relaxation of the likeliest forms by B3LYP-D4 in C-PCM water, in PySCF (3 atoms): 17 s on 4 vCPUs (AMD EPYC).", "vibrations by B3LYP-D4 in C-PCM water, in PySCF (3 atoms): 5 s on 4 vCPUs (AMD EPYC).", "def2-TZVPD single points in PySCF, in four functionals in SMD water, and in ωB97M-V also in C-PCM and a vacuum (3 atoms): 11 s on 4 vCPUs (AMD EPYC).", "def2-TZVPD single points in PySCF, in four functionals in SMD water, and in ωB97M-V also in C-PCM and a vacuum, 8 runs (18 to 22 atoms): 712 to 1,054 s each on 8 vCPUs (AMD EPYC, Intel Xeon).", "vibrations by B3LYP-D4 in C-PCM water, in PySCF, 6 runs (18 to 22 atoms): 561 to 1,094 s each on 16 vCPUs (AMD EPYC, Intel Xeon).", "a search of outer waters by a learned potential (OrbMol-v2, with a cheap continuum), 6 runs (54 to 58 atoms): 679 to 2,159 s each on 32 vCPUs (AMD EPYC, Intel Xeon).", "relaxation with outer waters by B3LYP-D4 in C-PCM water, in PySCF, 6 runs (54 to 55 atoms): 1,290 to 3,024 s each on 16 vCPUs (AMD EPYC, Intel Xeon).", "a search of outer waters by a learned potential (OrbMol-v2, with a cheap continuum), with a closed-shell stand-in for the centre, 6 runs (54 to 58 atoms): 1,187 to 1,790 s each on 32 vCPUs (AMD EPYC, Intel Xeon).", "def2-TZVPD single points in PySCF, in three functionals in SMD water, 6 runs (54 to 58 atoms): 1,378 to 2,015 s each on 32 vCPUs (AMD EPYC, Intel Xeon).", "relaxation with outer waters by B3LYP-D4 in C-PCM water, in PySCF, 6 runs (57 to 58 atoms): 758 to 2,012 s each on 32 vCPUs (AMD EPYC, Intel Xeon).", "vibrations with outer waters by B3LYP-D4 in C-PCM water, in PySCF, 6 runs (54 to 58 atoms): 2,596 to 6,622 s each on 32 vCPUs (AMD EPYC).", "relaxation of the likeliest forms by B3LYP-D4 in C-PCM water, in PySCF, 2 runs (21 atoms): 746 to 1,080 s each on 8 vCPUs (AMD EPYC).", "a search by a learned potential (OrbMol-v2, with a cheap continuum and a closed-shell stand-in for the centre), with single points and forces by B3LYP-D4 in C-PCM water in PySCF (27 atoms): 1,283 s on 16 vCPUs (AMD EPYC).", "a search for forms with more bound waters by a learned potential (OrbMol-v2, with a cheap continuum), with single points by B3LYP-D4 in C-PCM water in PySCF (21 atoms): 60 s on 8 vCPUs (Intel Xeon)."]}